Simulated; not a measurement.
{"formula": "Fr2KInBi2", "space_group": "Ibam", "property": "Bader charges", "method": {"name": "r²SCAN+rVV10, with Bader's analysis of the density", "program": "our DFT code", "known_error": "In our tests on over 100 crystals, our DFT code's and VASP's mean charges of an element differed by 0.01 e in the median, and by about 0.3 e at most, in perchlorates, where our DFT code's match a calculation with all the electrons."}, "notes": ["A Bader charge is not an oxidation state: in a salt it's usually smaller, and in an alloy it also counts how the atoms share the space.", "Our own script averages the atoms' charges, and gives any maximum of the density on a bond between two like atoms of a non-metal or metalloid to those atoms.", "The values leave out spin–orbit coupling.", "The remaining notes are on the crystal's structure and ground state.", "Nearly all the compounds of Fr from which the hull is built are copies of like elements' compounds, so a missing competing phase is likelier than usual.", "Without spin–orbit coupling, the gap in r²SCAN+rVV10 of a compound of Pb, Bi or Po can be far wider than the real one, as it is in PbTe and Bi₂Te₃.", "With spin–orbit coupling a gap in r²SCAN+rVV10 is usually too narrow, so it needn't be nearer the real one than the gap without."], "values": {"mean_charges_e": {"Fr": 0.67, "K": 0.71, "In": 0.29, "Bi": -1.17}, "mean_basin_volumes_Å3": {"Fr": 50.7, "K": 23.1, "In": 28.0, "Bi": 57.9}}, "structure": {"cell": {"a": 8.057, "b": 17.358, "c": 7.738}, "sites": [["Fr", "8j", 0.2582, 0.3292, 0], ["K", "4a", 0, 0, 0.25], ["In", "4b", 0.5, 0, 0.25], ["Bi", "8j", 0.198, 0.596, 0]], "relaxed_in": "r²SCAN+rVV10", "starting_structure": "a guess, made by putting other elements into another crystal's structure, with its cell estimated from like compounds, by learned potentials and a fit to DFT's volumes"}, "ground_state": {"method": "r²SCAN+rVV10", "program": "our DFT code", "energy_above_hull_meV_per_atom": 0, "magnetic_order": "none"}, "run_times": {"this_property": ["Our DFT code, r²SCAN+rVV10 single point with Bader charges (12 atoms, 75 k-points): 70 s on 4 vCPUs (Intel Xeon)."]}}